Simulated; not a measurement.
{"formula": "SrAuSi3", "space_group": "I4mm", "property": "sound speeds, the Debye temperature, and rough estimates of the thermal conductivity", "method": {"name": "Christoffel's equation for sound, starting from the crystal as relaxed in revPBE", "program": "dft", "run_in": "revPBE", "by_quantity": ["Debye temperature, longitudinal speed of sound, transverse speed of sound: revPBE, from the elastic constants"], "in_general": "The elastic constants, from strained cells in the ground state's own method, give the speeds and the Debye temperature. Cahill's model gives the conductivity of a glass, and Slack's formula a rough one for the crystal, with no scattering calculated and the anharmonicity guessed from Poisson's ratio. In our test on 51 measured crystals, with r²SCAN's elastic constants, Slack's was typically off by a factor of 2.6, either way. The ground state's own program gives the stresses. Our own scripts fit the elastic constants to them, and apply the published formulas."}, "structure": {"cell": {"a": 4.48, "c": 10.017}, "sites": [["Sr", "2a", 0, 0, 0], ["Au", "2a", 0, 0, 0.3669], ["Si", "2a", 0, 0, 0.6228], ["Si", "4b", 0, 0.5, 0.2431]], "relaxed_in": "revPBE", "starting_structure": "a calculated one from the Materials Project"}, "values": {"longitudinal_sound_speed_of_a_polycrystal_in_km/s": 4.58, "shear_sound_speed_of_a_polycrystal_in_km/s": 2.5, "Debye_mean_of_the_sound_speeds_in_km/s": 2.78, "highest_sound_speed_in_any_direction_in_km/s": 4.76, "lowest_sound_speed_in_any_direction_in_km/s": 2.21, "acoustic_impedance_of_a_polycrystal_in_MRayl": 27.9, "Debye_temperature_from_the_elastic_constants_in_K": 305, "least_lattice_thermal_conductivity_at_300_K_by_Cahill's_model_in_W/(m_K)": 0.67, "lattice_thermal_conductivity_at_300_K_by_Slack's_formula_in_W/(m_K)": null}, "notes_on_the_results": {"notes": ["Sound, from the elastic constants by the DFT code's revPBE: in a polycrystal 4.58 km/s lengthwise and 2.50 in shear, from a bulk modulus of 77.1 GPa, a shear modulus of 38.2 GPa and a density of 6.09 g/cm³. Its acoustic impedance is 27.9 MRayl.", "The three waves' speeds in km/s are 4.39, 2.85 and 2.27 along a; 4.56, 2.85 and 2.85 along c. Over all directions they range from 2.21 to 4.76.", "Debye temperature: 305 K, from a mean speed of 2.78 km/s, which is over the single crystal's directions and weights the slowest waves most.", "Cahill's model gives 0.67 W/(m K) at 300 K for the conductivity that its lattice would have as a glass, which is roughly the least that it could have.", "In revPBE it is a metal, whose electrons carry and scatter heat, so Slack's estimate is left out."]}, "run_times": {"this_calculation": ["revPBE relaxation in a fixed cell for the elastic constants, 4 runs (5 atoms, 15×15×15 k-mesh): from 23 s (3 steps) to 56 s (4 steps) on 16 vCPUs (AMD EPYC), summing to 2.6 min."]}}